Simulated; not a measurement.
{"formula": "Ba8Sn2Bi", "space_group": "C2/m", "property": "Bader charges", "method": {"name": "r²SCAN, with Bader's analysis of the density", "program": "our DFT code", "known_error": "In our tests on over 100 crystals, our DFT code's and VASP's mean charges of an element differed by 0.01 e in the median, and by about 0.3 e at most, in perchlorates, where our DFT code's match a calculation with all the electrons."}, "notes": ["Sites are numbered by element in the order of the structure's list, and are given only where an element's atoms differ by 0.05 e or more.", "A Bader charge is not an oxidation state: in a salt it's usually smaller, and in an alloy it also counts how the atoms share the space.", "Our own script averages the atoms' charges, and gives any maximum of the density on a bond between two like atoms of a non-metal or metalloid to those atoms.", "Electrons between the atoms, as in an electride, count as an atom's unless the density has a maximum there.", "The values leave out spin–orbit coupling."], "caution": "The crystal's structure or ground state is in some doubt; see the notes after the results.", "structure": {"cell": {"a": 23.699, "b": 5.74, "c": 8.127, "beta": 104.76}, "sites": [["Ba", "4i", 0.0944, 0, 0.4426], ["Ba", "4i", 0.1672, 0, 0.9903], ["Ba", "4i", 0.2765, 0, 0.6665], ["Ba", "4i", 0.4618, 0, 0.2003], ["Sn", "4i", 0.3184, 0, 0.2683], ["Bi", "2a", 0, 0, 0]], "relaxed_in": "r²SCAN", "starting_structure": "a calculated one from the Alexandria database"}, "values": {"mean_charges_e": {"Ba": 0.82, "Sn": -2.27, "Bi": -2.05}, "charges_of_unlike_sites_e": {"Ba1": 0.62, "Ba2": 0.99, "Ba3": 0.78, "Ba4": 0.91}, "mean_basin_volumes_Å3": {"Ba": 42.3, "Sn": 64.3, "Bi": 67.6}}, "ground_state": {"method": "r²SCAN", "program": "our DFT code", "energy_above_hull_meV_per_atom": 59, "magnetic_order": "antiferromagnetic"}, "notes_on_the_results": {"notes": ["The remaining notes are on the crystal's structure and ground state.", "DFT often gives a metal weak moments that the real one lacks, so this one's may not be real."]}, "run_times": {"this_property": ["Our DFT code, r²SCAN single point with Bader charges, 2 runs (22 atoms, 108 k-points, spin-polarised): 2.6 to 8.2 min each on 16 vCPUs (AMD EPYC)."]}}